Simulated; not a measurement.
{"formula": "AuCl", "space_group": "I4_1/amd", "property": "effective masses", "method": {"name": "r²SCAN+rVV10 without spin–orbit coupling or phonons, as the bare bands' conductivity masses, averaged over each edge's carriers at 300 K", "program": "The DFT code and BoltzTraP2 26.3.1", "known_error": "In our tests against HSE06 with spin–orbit coupling, r²SCAN's mean masses were 8% off for the electrons of 12 semiconductors and 13% off for the holes of nine, which were mostly too light."}, "notes": ["A carrier's mass is the harmonic mean over directions.", "The distance to the next band is the least at one k-point, among the states within 0.1 eV of the edge.", "Spin–orbit coupling on its heavy atoms can change the masses markedly.", "The remaining notes are on the crystal's structure and ground state.", "In our tests on compounds of Rh, Ir, Pd, Pt or Au with oxygen or a halogen, the gap in r²SCAN+rVV10 was typically 30 to 50% narrower than HSE06's, which may itself be too wide.", "With spin–orbit coupling a gap in r²SCAN+rVV10 is usually too narrow, so it needn't be nearer the real one than the gap without."], "structure": {"origin_choice": 2, "cell": {"a": 6.723, "c": 8.588}, "sites": [["Au", "8c", 0, 0, 0], ["Cl", "8e", 0, 0.25, 0.1844]], "relaxed_in": "r²SCAN+rVV10", "starting_structure": "a calculated one from the Materials Project"}, "values": {"electron_mass_mₑ": 0.2, "electron_masses_by_direction_mₑ": {"in the ab plane": 0.2, "along c": 0.18}, "electron_density_of_states_mass_mₑ": 0.19, "effective_density_of_conduction_states_at_300_K_per_cm3": 2.1e+18, "conduction_bottom_at": "Γ", "distance_to_the_next_conduction_band_eV": 0.23, "hole_mass_mₑ": 0.56, "hole_masses_by_direction_mₑ": {"in the ab plane": 2.0, "along c": 0.23}, "hole_density_of_states_mass_mₑ": 0.9, "effective_density_of_valence_states_at_300_K_per_cm3": 2.1e+19, "valence_top_at": "Γ", "distance_to_the_next_valence_band_eV": 0.58}, "ground_state": {"method": "r²SCAN+rVV10", "program": "dft", "energy_above_hull_meV_per_atom": 9, "magnetic_order": "none"}, "run_times": {"this_property": ["r²SCAN+rVV10 single point with band energies, 2 runs (8 atoms, 75 k-points): 10 s (bands at 40 k-points) and 10 s (bands at 92 k-points) on 4 vCPUs (AMD EPYC).", "r²SCAN+rVV10 single point with band energies, 4 runs (8 atoms, 75 k-points): from 6 s (bands at 114 k-points) to 9 s (bands at 320 k-points) on 16 vCPUs (AMD EPYC), summing to 30 s.", "BoltzTraP2, band interpolation and Boltzmann transport (8 atoms, 3 bands, 333 irreducible k-points): 14 s on 4 vCPUs (AMD EPYC).", "Together these used 10 vCPU-minutes."]}}